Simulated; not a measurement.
{"material": "amorphous SiO₂/largely crystalline HfO₂ with an oxide layer of 75% Nb and 25% Ta", "family": "dipole layers between amorphous silica and largely crystalline hafnia", "design": {"dopant": "Ta", "codopant": "Nb", "share": 75}, "added_cations_1e14_per_cm2": {"Nb": 5.44, "Ta": 1.81}, "method": "Learned potentials made this structure. NEP89 quenched the two films, and PET-MAD relaxed them, and then, with every mass set to 25 u, melted the middle of the stack at 5000 K, held it at 3200 K for 4.5 ps, cooled it to 1400 K in 9 ps and then to 100 K, and relaxed it. r²SCAN at 500 eV (PAW, Γ point, dipole correction) then relaxed it for up to 12 steps, towards 0.12 eV/Å. Atoms tagged 0 stayed where the potentials put them, and those tagged 2 moved as one body. The undoped stacks' and crystalline oxides' values were calculated beforehand in the DFT code, with the same PAW files. A threshold shift is the vacuum step of a blank, which is the same stack with a layer of HfO₂, less this stack's.", "check_against_measurements": "This method missed its check: for six elements, differences between mean shifts were 0.32 V off, where 0.25 was allowed and predicting no change gives 0.44. That supports a large change's direction, and not its size. The other quantities are unchecked. No measured shift was compared for Nb.", "limits": "There is no silicon channel, gate metal or fixed charge, and the layer was put at the interface by hand. The potentials have no explicit long-range electrostatics. PET-MAD's energies favour large dipoles more than r²SCAN's do, so it probably exaggerates differences between layers. The slab's free faces can set its gap. The melt's height is fixed by an assumed volume for each oxide, which the added thickness mostly repeats.", "note": "This is one small glass. Its step scatters from glass to glass by 0.6 to 1.2 V, depending on the layer, so only the mean of many is a prediction. A state's shares are as the DFT code divides it among the atoms, and another division would give other shares.", "zero_of_the_shifts": "The blank only adds HfO₂ to HfO₂, which should shift nothing, yet its vacuum step lies 0.26 ± 0.05 V from that of the stack with no layer, for an unknown cause. So the zero of these shifts is unsure by about that much, and those from the blank were mostly more negative than the measured ones.", "threshold_shift_of_all_cells_V": {"mean": -0.292, "standard_error": 0.065, "cells": 128, "mean_from_the_stack_with_no_layer": -0.027}, "r2SCAN": {"vacuum_step_hafnia_less_silica_eV": -2.326, "slab_gap_eV": 3.281, "highest_filled_state_shares": {"O": 0.94, "Si": 0.0, "Hf": 0.01, "Nb": 0.02, "Ta": 0.03}, "lowest_empty_state_shares": {"O": 0.33, "Si": 0.0, "Hf": 0.04, "Nb": 0.59, "Ta": 0.04}, "threshold_shift_V": 0.485, "largest_force_left_eV_per_angstrom": 0.118, "dopants": {"Nb": {"effective_coordination_number": 5.4, "oxygen_bond_angstrom": 1.964, "share_of_its_oxygens_on_Si": 0.28, "share_of_its_oxygens_on_Hf": 0.55}, "Ta": {"effective_coordination_number": 5.3, "oxygen_bond_angstrom": 1.968, "share_of_its_oxygens_on_Si": 0.08, "share_of_its_oxygens_on_Hf": 0.67}}, "Si_O_Si_bridges": 43, "oxygens_on_one_Si": 10, "O_O_bonds": 0}, "structure_from_the_learned_potentials": {"cell_angstrom": [10.5, 10.5, 30.0], "elements": "O Si O Si O O Si Si O Si O Si O O O O Si O O O O Si Si O O O Si O O O O O Si O O O O Si O O O O Si O O Si Si Si O O O Si O O Si O O O O O O Si Si O O O O O Si Si Si Si O Hf O O Hf O O O Hf Hf O O O Hf O Hf O Hf O O Hf O O O O Hf O O O O O Hf Hf O O Hf Hf O O Hf Hf O Hf O O Hf O O O O O O O O Hf O Hf O Hf O O O O O O Hf O O O Hf Hf Hf O O Nb Ta O O O Nb O O Nb Ta O O O O O Nb O O Nb O O Nb O O O O", "tags": "0011100001111100010101111001100101010111011010111111001101100000000000111122222221121211112122221211111121212222222221211112222111221212111121111111111111111111111111111111", "positions_angstrom": [[10.264, 2.8, 5.486], [2.263, 7.018, 7.03], [3.977, 5.774, 12.595], [7.656, 9.495, 14.447], [4.103, 7.494, 10.651], [3.798, 2.827, 8.275], [10.419, 5.594, 7.526], [8.931, 3.667, 5.995], [3.517, 6.931, 6.027], [4.785, 7.082, 12.076], [5.684, 1.986, 9.794], [4.21, 2.699, 9.879], [7.635, 4.446, 11.889], [5.504, 9.983, 10.864], [2.628, 7.058, 8.611], [5.298, 7.05, 7.851], [6.586, 6.3, 8.443], [8.933, 8.585, 14.832], [7.691, 7.498, 8.508], [8.73, 6.49, 10.674], [1.378, 5.684, 6.847], [8.874, 1.652, 15.533], [5.511, 9.765, 12.47], [10.436, 1.771, 14.951], [10.415, 0.42, 10.837], [4.754, 1.205, 6.334], [3.985, 2.627, 6.671], [7.779, 0.474, 10.18], [1.935, 1.278, 13.101], [5.816, 10.239, 8.304], [1.142, 0.468, 6.116], [4.692, 8.44, 12.937], [9.658, 3.0, 8.556], [4.65, 0.481, 13.085], [2.437, 2.69, 6.122], [3.5, 1.77, 11.052], [10.167, 6.987, 8.302], [7.321, 5.834, 11.161], [8.694, 1.941, 12.38], [7.077, 9.679, 12.932], [7.506, 3.908, 5.208], [1.62, 8.644, 10.617], [6.208, 0.428, 9.753], [3.308, 9.922, 7.426], [9.193, 2.585, 9.996], [5.055, 7.336, 6.264], [0.456, 9.621, 9.994], [9.048, 7.43, 9.385], [6.416, 5.566, 9.852], [3.71, 4.143, 17.501], [9.552, 8.829, 9.917], [2.959, 4.909, 11.625], [1.452, 8.335, 6.522], [1.031, 9.946, 8.523], [2.554, 7.361, 10.186], [3.926, 4.177, 10.499], [5.306, 8.948, 6.04], [1.993, 6.011, 10.899], [6.389, 6.798, 12.053], [5.923, 6.235, 5.398], [10.247, 4.506, 8.708], [1.723, 9.815, 7.101], [6.281, 4.722, 5.97], [6.855, 5.044, 7.459], [4.933, 3.802, 6.042], [8.547, 2.899, 7.378], [9.44, 5.187, 6.305], [0.447, 2.175, 7.971], [0.943, 2.064, 6.401], [4.836, 10.209, 6.999], [3.496, 1.529, 12.679], [9.002, 1.27, 10.919], [0.614, 7.924, 20.83], [9.504, 8.071, 16.688], [0.602, 6.385, 24.728], [0.597, 8.827, 24.79], [9.352, 2.439, 24.367], [2.348, 6.434, 22.769], [4.098, 6.384, 24.726], [2.349, 1.187, 22.785], [2.348, 7.68, 24.358], [1.723, 5.232, 16.898], [9.259, 5.364, 19.233], [9.349, 9.159, 22.976], [2.023, 3.88, 12.409], [5.851, 2.439, 24.367], [3.936, 0.037, 20.884], [5.858, 1.422, 20.671], [7.682, 7.837, 20.861], [2.31, 6.839, 20.607], [5.846, 6.438, 22.769], [4.034, 5.273, 20.951], [0.601, 5.021, 23.251], [2.349, 3.905, 22.97], [7.6, 8.827, 24.791], [0.6, 3.583, 24.786], [5.896, 10.476, 19.271], [9.349, 7.683, 24.36], [7.579, 0.108, 21.178], [0.339, 9.72, 17.196], [9.483, 8.103, 18.945], [5.89, 5.267, 19.21], [5.83, 2.857, 19.11], [9.425, 6.774, 20.649], [4.099, 10.273, 23.267], [0.684, 0.09, 21.132], [9.352, 6.435, 22.773], [0.736, 1.29, 17.005], [7.601, 10.275, 23.27], [5.851, 3.909, 22.972], [7.601, 1.141, 24.744], [2.35, 2.436, 24.368], [0.599, 10.273, 23.268], [9.353, 3.905, 22.968], [7.603, 5.021, 23.249], [0.603, 1.14, 24.744], [4.098, 8.825, 24.788], [9.304, 1.504, 20.752], [4.101, 1.139, 24.743], [2.248, 1.97, 15.832], [7.804, 6.846, 16.776], [4.183, 2.565, 20.915], [9.32, 0.12, 19.344], [5.851, 9.163, 22.98], [7.603, 3.584, 24.782], [5.85, 1.191, 22.785], [5.849, 7.681, 24.358], [5.986, 7.971, 19.052], [7.723, 9.354, 19.432], [5.522, 4.152, 15.357], [4.099, 5.021, 23.251], [2.348, 9.16, 22.977], [7.589, 5.263, 21.085], [9.35, 1.186, 22.786], [7.567, 4.162, 17.473], [7.598, 6.386, 24.722], [2.479, 8.616, 19.275], [2.278, 1.571, 20.687], [0.63, 5.4, 21.134], [0.532, 2.634, 21.012], [4.099, 3.582, 24.784], [0.494, 4.081, 19.531], [0.587, 9.484, 19.327], [5.959, 6.631, 20.665], [4.943, 1.631, 16.536], [7.987, 0.459, 14.984], [4.35, 9.171, 19.378], [4.088, 2.957, 15.833], [2.206, 4.392, 15.152], [0.418, 6.667, 16.547], [4.227, 7.789, 20.8], [6.067, 8.148, 16.853], [3.76, 2.705, 13.824], [7.674, 9.221, 17.421], [4.271, 3.96, 19.411], [7.666, 4.066, 19.38], [8.025, 2.941, 15.028], [10.33, 4.003, 13.567], [2.424, 3.307, 19.559], [5.437, 6.47, 16.362], [7.916, 5.318, 14.392], [8.579, 3.676, 13.344], [9.258, 1.567, 17.076], [7.516, 2.639, 20.855], [1.5, 2.913, 14.045], [1.623, 0.845, 18.843], [6.31, 8.908, 15.186], [6.96, 5.184, 15.976], [0.727, 3.667, 17.508], [1.951, 5.793, 18.924], [9.271, 2.943, 19.272], [4.426, 9.022, 17.476]]}, "structure_after_r2SCAN": {"cell_angstrom": [10.5, 10.5, 30.0], "elements": "O Si O Si O O Si Si O Si O Si O O O O Si O O O O Si Si O O O Si O O O O O Si O O O O Si O O O O Si O O Si Si Si O O O Si O O Si O O O O O O Si Si O O O O O Si Si Si Si O Hf O O Hf O O O Hf Hf O O O Hf O Hf O Hf O O Hf O O O O Hf O O O O O Hf Hf O O Hf Hf O O Hf Hf O Hf O O Hf O O O O O O O O Hf O Hf O Hf O O O O O O Hf O O O Hf Hf Hf O O Nb Ta O O O Nb O O Nb Ta O O O O O Nb O O Nb O O Nb O O O O", "tags": "0011100001111100010101111001100101010111011010111111001101100000000000111122222221121211112122221211111121212222222221211112222111221212111121111111111111111111111111111111", "positions_angstrom": [[10.264, 2.8, 5.486], [2.263, 7.018, 7.03], [3.954, 5.718, 12.617], [7.685, 9.348, 14.36], [4.121, 7.413, 10.654], [3.798, 2.827, 8.275], [10.419, 5.594, 7.526], [8.931, 3.667, 5.995], [3.517, 6.931, 6.027], [4.789, 7.003, 12.082], [5.713, 1.96, 9.802], [4.235, 2.666, 9.858], [7.692, 4.381, 11.827], [5.544, 9.91, 10.812], [2.628, 7.058, 8.611], [5.298, 7.05, 7.851], [6.586, 6.3, 8.443], [8.946, 8.422, 14.748], [7.691, 7.498, 8.508], [8.722, 6.491, 10.678], [1.378, 5.684, 6.847], [8.912, 1.501, 15.436], [5.548, 9.678, 12.408], [10.47, 1.598, 14.85], [10.45, 0.391, 10.828], [4.754, 1.205, 6.334], [3.985, 2.627, 6.671], [7.809, 0.43, 10.12], [1.988, 1.159, 13.025], [5.816, 10.239, 8.304], [1.142, 0.468, 6.116], [4.7, 8.386, 12.909], [9.658, 3.0, 8.556], [4.726, 0.421, 13.023], [2.437, 2.69, 6.122], [3.512, 1.702, 10.996], [10.167, 6.987, 8.302], [7.336, 5.792, 11.154], [8.682, 1.822, 12.349], [7.114, 9.551, 12.851], [7.506, 3.908, 5.208], [1.65, 8.607, 10.618], [6.231, 0.403, 9.732], [3.308, 9.922, 7.426], [9.214, 2.554, 9.996], [5.055, 7.336, 6.264], [0.487, 9.585, 9.992], [9.05, 7.422, 9.384], [6.418, 5.562, 9.85], [3.718, 3.934, 17.445], [9.579, 8.804, 9.934], [2.976, 4.852, 11.61], [1.452, 8.335, 6.522], [1.031, 9.946, 8.523], [2.568, 7.313, 10.186], [3.976, 4.127, 10.522], [5.306, 8.948, 6.04], [2.01, 5.951, 10.884], [6.386, 6.696, 12.093], [5.923, 6.235, 5.398], [10.247, 4.506, 8.708], [1.723, 9.815, 7.101], [6.281, 4.722, 5.97], [6.855, 5.044, 7.459], [4.933, 3.802, 6.042], [8.547, 2.899, 7.378], [9.44, 5.187, 6.305], [0.447, 2.175, 7.971], [0.943, 2.064, 6.401], [4.836, 10.209, 6.999], [3.549, 1.436, 12.609], [9.027, 1.208, 10.87], [0.592, 7.757, 20.754], [9.503, 7.891, 16.604], [0.579, 6.229, 24.639], [0.574, 8.671, 24.7], [9.329, 2.283, 24.277], [2.325, 6.278, 22.68], [4.075, 6.228, 24.637], [2.326, 1.031, 22.696], [2.325, 7.524, 24.269], [1.706, 5.065, 16.82], [9.243, 5.174, 19.163], [9.326, 9.003, 22.887], [2.044, 3.788, 12.365], [5.828, 2.283, 24.278], [3.923, -0.133, 20.783], [5.848, 1.236, 20.572], [7.668, 7.657, 20.774], [2.292, 6.676, 20.517], [5.823, 6.282, 22.679], [4.012, 5.107, 20.87], [0.578, 4.865, 23.162], [2.326, 3.749, 22.88], [7.577, 8.671, 24.702], [0.577, 3.427, 24.696], [5.889, 10.281, 19.181], [9.326, 7.527, 24.27], [7.56, -0.069, 21.086], [0.348, 9.517, 17.122], [9.473, 7.909, 18.858], [5.866, 5.081, 19.137], [5.819, 2.664, 19.031], [9.414, 6.597, 20.558], [4.076, 10.117, 23.178], [0.663, -0.078, 21.044], [9.329, 6.279, 22.683], [0.768, 1.095, 16.904], [7.578, 10.119, 23.18], [5.828, 3.753, 22.883], [7.578, 0.985, 24.655], [2.327, 2.28, 24.278], [0.576, 10.117, 23.179], [9.33, 3.749, 22.878], [7.58, 4.865, 23.159], [0.58, 0.984, 24.655], [4.074, 8.669, 24.698], [9.3, 1.32, 20.659], [4.078, 0.983, 24.654], [2.276, 1.799, 15.745], [7.799, 6.676, 16.717], [4.18, 2.394, 20.844], [9.306, -0.072, 19.26], [5.828, 9.007, 22.89], [7.58, 3.428, 24.693], [5.827, 1.035, 22.696], [5.826, 7.525, 24.269], [5.976, 7.779, 18.951], [7.714, 9.166, 19.343], [5.556, 3.94, 15.298], [4.076, 4.865, 23.161], [2.325, 9.004, 22.887], [7.568, 5.087, 21.003], [9.327, 1.03, 22.697], [7.569, 3.978, 17.421], [7.575, 6.23, 24.633], [2.464, 8.427, 19.195], [2.265, 1.4, 20.598], [0.617, 5.236, 21.043], [0.516, 2.46, 20.934], [4.076, 3.426, 24.694], [0.476, 3.897, 19.449], [0.575, 9.298, 19.24], [5.944, 6.456, 20.573], [4.953, 1.43, 16.46], [8.015, 0.311, 14.903], [4.343, 8.986, 19.266], [4.103, 2.768, 15.782], [2.219, 4.229, 15.095], [0.38, 6.465, 16.472], [4.222, 7.622, 20.704], [6.088, 7.969, 16.753], [3.788, 2.602, 13.762], [7.668, 9.055, 17.331], [4.262, 3.775, 19.346], [7.655, 3.875, 19.308], [8.073, 2.812, 14.975], [10.349, 3.85, 13.516], [2.408, 3.135, 19.502], [5.467, 6.289, 16.248], [7.92, 5.185, 14.327], [8.591, 3.552, 13.272], [9.305, 1.374, 16.978], [7.506, 2.458, 20.781], [1.522, 2.786, 13.957], [1.615, 0.666, 18.76], [6.342, 8.747, 15.1], [6.976, 4.991, 15.897], [0.733, 3.492, 17.435], [1.929, 5.628, 18.838], [9.267, 2.745, 19.186], [4.421, 8.843, 17.386]]}, "run_times": ["melt and quench of 2 cells with the learned potential PET-MAD, 64 runs (172 atoms): 2,526 to 6,703 s each on 4 vCPUs (AMD EPYC, Intel Xeon).", "r²SCAN relaxation, 128 runs (172 atoms): 105 to 1,336 s each on 16 vCPUs (AMD EPYC, Intel Xeon).", "HSE06 single point, 4 runs (172 atoms): 536 to 884 s each on 16 vCPUs (AMD EPYC)."]}